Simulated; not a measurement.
{"formula": "ScAuZn2", "space_group": "Fm-3m", "property": "relaxed structure and formation energy", "method": {"name": "r²SCAN", "program": "our DFT code", "known_error": "On alloys and other crystals with few anions or none in our tests, it missed measured formation enthalpies by 0.05 eV per atom and volumes by 1.5% on average. Its competing phases and elements may have used any of our builds. Put on one zero, their energies agreed within 0.13 meV per atom in nine of ten, but about one magnetic run in fifty ended in another state."}, "notes": ["A learned potential took the relaxation's first steps, and DFT finished it. No distortion of lower symmetry was looked for, except any that an order of spins or orbitals brings, so the crystal may be unstable against one.", "The values with spin–orbit coupling rest on a further run, with no atom moved. All the others leave it out. In our tests on six compounds, our DFT code and VASP differed by 0.01 eV per atom on average in the coupling's effect on the formation energy.", "The hull is built from a list of measured and predicted phases of these elements, in the same method. Most of those were relaxed by a learned potential and then loosely by DFT, which in a few left the potential's cell as it was.", "In our tests the cohesive energies of 22 transition metals missed by 0.4 eV per atom on average, and a compound carries its elements' errors in proportion.", "The states at the Fermi level are averaged over about 0.1 eV.", "The formation energy is relative to hcp Sc (ferromagnetic in r²SCAN, unlike the real metal; the moments lower that metal by about 40 meV per Sc atom), fcc Au and hcp Zn.", "Our list of phases has no other structure of this formula, so none was compared.", "The relaxed crystal is itself among the listed phases, one from the Materials Project."], "structure": {"cell": {"a": 6.356}, "sites": [["Sc", "4a", 0, 0, 0], ["Au", "4b", 0.5, 0.5, 0.5], ["Zn", "8c", 0.25, 0.25, 0.25]], "relaxed_in": "r²SCAN", "before_relaxation": {"source": "a calculated one from the Materials Project", "space_group": "Fm-3m", "cell": {"a": 6.44}, "sites": [["Sc", "4a", 0, 0, 0], ["Au", "4b", 0.5, 0.5, 0.5], ["Zn", "8c", 0.25, 0.25, 0.25]]}}, "values": {"formation_energy_eV_per_atom": -0.484, "energy_above_hull_meV_per_atom": 42, "cohesive_energy_eV_per_atom": 3.08, "band_gap_eV": 0.0, "states_at_fermi_level_per_eV_per_atom": 0.27, "unenhanced_sommerfeld_coefficient_mJ_per_K2_per_mol_of_atoms": 0.64, "density_g_per_cm3": 9.64, "volume_Å3_per_atom": 16.05, "magnetic_order": "none", "formation_energy_with_spin_orbit_eV_per_atom": -0.502, "band_gap_with_spin_orbit_eV": 0.0, "states_at_fermi_level_with_spin_orbit_per_eV_per_atom": 0.27, "dimensions_of_bonding": 3, "is_polar": false, "nearest_neighbours_Å": {"Au–Zn": 2.75, "Sc–Zn": 2.75}, "neighbours": {"Sc": "8 Zn at 2.75 Å and 6 Au at 3.18 Å", "Au": "8 Zn at 2.75 Å and 6 Sc at 3.18 Å", "Zn": "4 Au at 2.75 Å, 4 Sc at 2.75 Å and 6 Zn at 3.18 Å"}, "lowest_mixture_of_other_formulas": [{"formula": "ScAuZn", "space_group": "P-62m", "share_of_atoms": 0.519, "formation_energy_eV_per_atom": -0.669, "structure_is_from": "OQMD"}, {"formula": "Sc2Zn17", "space_group": "R-3m", "share_of_atoms": 0.365, "formation_energy_eV_per_atom": -0.212, "structure_is_by_analogy": true}, {"formula": "ScAu2", "space_group": "I4/mmm", "share_of_atoms": 0.115, "formation_energy_eV_per_atom": -0.874, "structure_is_from": "the Materials Project"}], "energy_above_that_mixture_meV_per_atom": 42}, "notes_on_the_results": {"notes": ["No lower state came from starting with parallel spins.", "Its electrons could fill whole bands, but these overlap the next by at least 1.39 eV."]}, "run_times": {"relaxation_and_ground_state": ["The learned potential PET-MAD, first guess at the structure, which DFT may not use (4 atoms): 11 s on 4 vCPUs (AMD EPYC).", "Our DFT code, r²SCAN single point, 4 runs (4 atoms): from 5 s (8×8×8 k-mesh, light settings) to 9 s (8×8×8 k-mesh, spin-polarised, light settings) on 4 vCPUs (Intel Xeon), summing to 27 s.", "Our DFT code, r²SCAN relaxation, 2 runs (4 atoms, 4 steps): 11 s (9×9×9 k-mesh) and 19 s (15×15×15 k-mesh) on 4 vCPUs (Intel Xeon).", "Our DFT code, r²SCAN single point with band energies (4 atoms, 9×9×9 k-mesh, bands at 132 k-points): 11 s on 4 vCPUs (Intel Xeon).", "Our DFT code, r²SCAN single point with density of states (4 atoms, 13×13×13 k-mesh): 13 s on 4 vCPUs (Intel Xeon).", "Our DFT code, r²SCAN+SOC single point with density of states (4 atoms, 13×13×13 k-mesh): 13 s on 16 vCPUs (Intel Xeon).", "Together these used 9.6 vCPU-minutes."]}}